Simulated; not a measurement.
{"formula": "Ta5Fe6Al", "space_group": "Immm", "property": "magnetic ground state among collinear orders", "method": {"name": "r²SCAN", "program": "dft", "known_error": "On metals of V to Ni other than oxides and halides in our tests, it told rightly whether a magnet has a net moment or is an antiferromagnet in 82 of 96, made strong magnets' net moments 14% too large on average, and gave moments to 13 of 22 that have no magnetic order. Its competing phases and elements may have used any of our builds. Put on one zero, their energies agreed within 0.13 meV per atom in nine of ten, but about one magnetic run in fifty ended in another state."}, "notes": ["The moments are spins alone, and a site's is that within a sphere whose radius is about 0.4 of its atom's shortest bond.", "A label such as Fe1 counts that element's sites, in the structure's order.", "The values with spin–orbit coupling rest on a further run, with no atom moved and the spins started along c. All the others leave it out.", "r²SCAN puts the magnetic metals Cr, Fe and Co too low in energy beside many of their compounds, so one that has been made can seem unstable, most of all where that element is among its competing phases.", "Plain r²SCAN's moments in the antiferromagnetic metals that we tested were about right where the measured ones are large, but 1 to 2 μB too high where those are about 2 μB or less. Plain r²SCAN also gives moments, small or large, to many metals that have no magnetic order."], "caution": "Some of these results are doubtful; see the notes after them.", "values": {"magnetic_order": "antiferromagnetic", "kind_of_order_is_decided_in_this_method": true, "net_moment_μB_per_formula_unit": 0.0, "site_moments_μB": {"Fe1": [1.37, -1.37], "Fe2": [1.58, -1.58]}, "with_spin_orbit": {"sizes_of_spin_moments_μB": {"Fe": {"from": 1.39, "to": 1.59}}}, "without_it_on_the_same_k_points": {"sizes_of_spin_moments_μB": {"Fe": {"from": 1.37, "to": 1.58}}}, "list_of_orders": [{"order": "the ground state's order (spins opposed in all of the Fe1–Fe1 pairs at 2.96 Å, 1/3 of the Fe2–Fe2 pairs at 3.00 Å, all at 3.04 Å, none of the Fe1–Fe2 pairs at 3.04 Å and 2/3 at 4.26 Å)", "energy_meV_per_magnetic_atom": -29}, {"order": "spins opposed in none of the Fe1–Fe1 pairs at 2.96 Å, 1/3 of the Fe2–Fe2 pairs at 3.00 Å, none at 3.04 Å, half of the Fe1–Fe2 pairs at 3.04 Å and 2/3 at 4.26 Å", "energy_meV_per_magnetic_atom": -25}, {"order": "parallel spins (1.2 μB on Fe)", "energy_meV_per_magnetic_atom": 0}]}, "structure": {"cell": {"a": 4.317, "b": 5.946, "c": 13.026}, "sites": [["Ta", "2a", 0, 0, 0], ["Ta", "4i", 0, 0, 0.3383], ["Ta", "4j", 0.5, 0, 0.1678], ["Fe", "4h", 0, 0.252, 0.5], ["Fe", "8l", 0, 0.2497, 0.1663], ["Al", "2d", 0.5, 0, 0.5]], "relaxed_in": "r²SCAN", "starting_structure": "a guess, made by putting other elements into a known structure and scaling its cell"}, "ground_state": {"method": "r²SCAN", "program": "dft", "energy_above_hull_meV_per_atom": 64}, "notes_on_the_results": {"notes": ["By their coarse meshes of k-points, the list's energies can be several meV off.", "Spins are opposed in all of the Fe1–Fe1 pairs at 2.95 Å and in all of the Fe2–Fe2 pairs at 2.97 Å. The spins form alternating (010) layers, 3.0 Å apart.", "This is the lowest state found from 32 collinear starts. The list's distances and energies, per Fe, are from rougher runs with fewer k-points, on the structure relaxed from parallel spins. With the two compared states relaxed and with the full k-points, this state lies 42 meV per Fe below parallel spins. The list leaves out further states, from +7.8 up."]}}